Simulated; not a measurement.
{"formula": "YCuZn11", "space_group": "C2/m", "property": "electric field gradients and quadrupole couplings", "method": {"name": "r²SCAN", "program": "dft", "known_error": "In our tests on 74 crystals, 83 quadrupole couplings of various elements lay typically 10% from the measured ones, and within 25% four times in five, though small ones can be far off."}, "notes": ["The gradients are for atoms at rest. Vzz is the tensor's principal value of largest size. A coupling is the size of eQVzz/h, for the isotope's tabulated quadrupole moment Q (Stone, IAEA, INDC(NDS)-0833, 2021). A site's number counts its element's sites in the structure's order.", "At Y, Zn1, Zn2, Zn3 and Zn4, a coarser mesh of k-points may change the gradient by up to a quarter, or by 0.04 × 10²¹ V/m² where it is small."], "caution": "Some of these results are doubtful; see the notes after them.", "structure": {"cell": {"a": 5.046, "b": 12.368, "c": 6.683, "beta": 112.16}, "sites": [["Y", "2a", 0, 0, 0], ["Cu", "2d", 0, 0.5, 0.5], ["Zn", "2c", 0, 0, 0.5], ["Zn", "4e", 0.25, 0.25, 0], ["Zn", "8j", 0.1067, 0.3918, 0.2207], ["Zn", "8j", 0.1878, 0.1749, 0.3564]], "relaxed_in": "r²SCAN", "starting_structure": "a calculated one from the Alexandria database"}, "values": {"sites": {"Y": {"Vzz_1e21_V_per_m2": -1.42, "asymmetry": 0.86}, "Cu": {"Vzz_1e21_V_per_m2": -1.21, "asymmetry": 0.37, "Vzz_axis": "at 51° to its shortest bond (to Zn)", "isotope": "63Cu", "quadrupole_coupling_size_MHz": 6.45, "highest_NQR_line_MHz": 3.3}, "Zn1": {"Vzz_1e21_V_per_m2": 2.24, "asymmetry": 0.49, "isotope": "67Zn", "quadrupole_coupling_size_MHz": 6.6, "highest_NQR_line_MHz": 1.9}, "Zn2": {"Vzz_1e21_V_per_m2": 1.57, "asymmetry": 0.97, "isotope": "67Zn", "quadrupole_coupling_size_MHz": 4.63, "highest_NQR_line_MHz": 1.23}, "Zn3": {"Vzz_1e21_V_per_m2": 2.31, "asymmetry": 0.41, "isotope": "67Zn", "quadrupole_coupling_size_MHz": 6.82, "highest_NQR_line_MHz": 1.98}, "Zn4": {"Vzz_1e21_V_per_m2": 3.05, "asymmetry": 0.98, "isotope": "67Zn", "quadrupole_coupling_size_MHz": 8.98, "highest_NQR_line_MHz": 2.38}}}, "ground_state": {"method": "r²SCAN", "program": "dft", "energy_above_hull_meV_per_atom": 9, "magnetic_order": "none"}, "notes_on_the_results": {"notes": ["By Löwdin's projections, Cu's d orbitals hold 9.81 electrons, and dxy + dx²−y² − (dxz + dyz)/2 − dz² is 0.00, with z along the axis of Vzz. These counts move charge from anions to cations, so they compare only between sites with like neighbours, and to about 0.03 electron. A positive imbalance makes Vzz more positive, but uneven p orbitals, which aren't counted, often outweigh it.", "Where the asymmetry is near 1, Vzz's sign and axis say little."]}, "run_times": {"this_property": ["r²SCAN single point with electric field gradients, 2 runs (13 atoms): 25 s (480 k-points) and 35 s (1,120 k-points) on 16 vCPUs (AMD EPYC).", "r²SCAN single point (13 atoms, 480 k-points): 37 s on 16 vCPUs (AMD EPYC).", "Together these used 26 vCPU-minutes."]}}